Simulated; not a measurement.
{"formula": "LaMg4Pd2", "space_group": "P4_2/mnm", "property": "optical response and colour of a metal", "method": {"name": "r²SCAN", "program": "dft", "known_error": "In our tests on 21 metals, its reflectance near 633 nm missed the measured one by 4 percentage points in the median, but by 19 to 28 in copper, TiN and AuAl₂, and in an earlier test by 38 in VN."}, "notes": ["The spectrum is that of independent particles, without local fields or spin–orbit coupling. The free electrons' damping isn't calculated, but taken as 0.1 eV. The transitions between bands are smeared by 0.1 eV, and their lifetimes, which would smooth peaks and dips, are left out.", "A reflectance is a flat surface's at normal incidence, and the colour is that of its mirror reflection in daylight. They and ε are means over polarisations. The film is free-standing and has that mean ε, and the sunlight is AM1.5G. The sphere is far smaller than the wavelength, and a value for a range is a mean over photon energy.", "r²SCAN misplaces the f levels of La, so the transitions from or to them are unreliable.", "The lowest plasmon is taken as the first energy at which ε₁ rises through zero with an ε₂ under 2, or under 5 if that zero is sharp. The strongest peak of energy loss can lie far higher. Over 8 eV ε₁ often grazes zero, so the plasmon can be many eV wide, and another zero could have counted. Its energy hasn't been tested against measurement."], "values": {"unscreened_plasma_energy_of_free_electrons_eV": 4.03, "least_unscreened_plasma_energy_over_polarisations_eV": 3.54, "polarisation_of_plasmon_and_onset": "along c", "lowest_plasmon_eV": 10.44, "interband_onset_eV": null, "reflectance_percent": {"450 nm": 57, "550 nm": 64, "633 nm": 64, "650 nm": 65}, "permittivity_at_633_nm": {"ε1": -8.5, "ε2": 16}, "interband_ε2": {"0.5 eV": 99, "0.75 eV": 49, "1 eV": 40, "1.25 eV": 31, "1.5 eV": 20, "2 eV": 15, "3 eV": 7.7, "5 eV": 4.7}, "plasmonic_quality_−ε1/ε2_at_633_nm": 0.54, "colour_CIELAB": {"L*": 84, "a*": -1, "b*": 6, "C*": 6}, "sunlight_absorbed_by_an_opaque_piece_percent": 33, "daylight_through_a_10_nm_film_percent": 30, "width_of_hyperbolic_range_eV": 0.0, "absorption_of_a_small_sphere_in_water_um2_per_um3": {"400 to 700 nm": 24, "700 to 1350 nm": 4.4}, "mean_interband_ε2_from_800_to_2500_nm": 43}, "structure": {"cell": {"a": 8.128, "c": 4.525}, "sites": [["La", "2a", 0, 0, 0], ["Mg", "8i", 0.1628, 0.5852, 0], ["Pd", "4f", 0.2628, 0.2628, 0]], "relaxed_in": "r²SCAN", "starting_structure": "a calculated one from the Alexandria database"}, "ground_state": {"method": "r²SCAN", "program": "dft", "energy_above_hull_meV_per_atom": 7, "magnetic_order": "none"}, "notes_on_the_results": {"notes": ["The free electrons' plasma energy is 4.03 eV (3.5 across c and 4.9 along c). The plasmon is given for light polarised along c, where the crystal conducts best. With the transitions between bands, the lowest plasmon lies at 10.44 eV, where that polarisation's ε₁ rises through zero and ε₂, with the free electrons' part, is 0.93.", "For light polarised along c, the ε₂ of the transitions between bands is already over 1 at 0.3 eV, the lowest energy that is looked at, so no onset is given. A clear window, in which it stays under 1 just above the plasmon, is looked for only where the plasmon lies under 5 eV.", "At 633 nm, depending on the polarisation, it reflects 62% across c and 68% along c, a contrast of 7 points by the unrounded values.", "The absorption of a small sphere of it in water has no strong, clear peak between 0.5 and 5 eV, but rises to 104 μm² per μm³ by 5 eV. The sphere's plasmon needs ε₁ near −3.5 and a small ε₂."]}, "run_times": {"this_property": ["r²SCAN single point with independent-particle optics (14 atoms, 192 k-points, 96-point k-mesh for the optics, 219 bands, k·p interpolation between the k-points): 2.0 min on 4 vCPUs (AMD EPYC)."]}}